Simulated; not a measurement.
{"formula": "P2O5", "space_group": "Fdd2", "property": "surface energy and band edges", "of": {"face": "(1 1 0)", "termination": "O, with O at 0.11 Å and P at 0.48 Å beneath it as cut"}, "method": {"name": "r²SCAN on a slab, with HSE06 for the band edges that are marked so", "program": "dft", "known_error": "In our tests on ten faces, ionisation energies were on average 0.4 eV off in HSE06 and 0.8 in r²SCAN, and up to 1.1 and 1.7 too low (MgO), and seven faces' affinities 0.3 and 0.4 eV off on average, and up to 0.9 and 1.2; the surface energy is untested."}, "notes": ["The cut parts groups that share a corner in the crystal, and leaves the bridging O on only one of them. Such a face may bond again in a way that wasn't found, and lie much lower.", "The band edges are the crystal's own, and leave out the face's states in the gap.", "The cut breaks 4.1 P–O (1.57 Å) bonds per nm², for the two new faces together.", "The slab is bare and stoichiometric. A learned potential (PET-OMat) chose its cut and starting positions, from which r²SCAN relaxed it, with its middle held. A reconstruction may have been missed.", "The remaining notes are on the crystal's structure and ground state.", "A real form can lie above another if it is made at high pressure or temperature. DFT can also misrank two forms, as r²SCAN puts rutile above anatase, and hcp Co above bcc.", "The gap in r²SCAN is typically 20 to 30% too narrow, by our tests."], "caution": "Some of these results are doubtful; see the notes after them.", "values": {"surface_energy_J_per_m2": 0.92, "ionisation_energy_eV": 10.94, "electron_affinity_eV": 4.52, "ionisation_energy_hse06_eV": 11.85, "electron_affinity_hse06_eV": 4.23, "gap_at_face_eV": 4.62, "filled_surface_states_above_valence_top_eV": 1.8, "tensile_surface_stress_averaged_over_directions_N_per_m": 0.1, "outer_atoms_move_out_from_slab_middle_A": {"O": 0.42}}, "structure": {"cell": {"a": 8.137, "b": 16.367, "c": 5.32}, "sites": [["P", "16b", 0.0802, 0.0753, 0], ["O", "8a", 0, 0, 0.1431], ["O", "16b", 0.0709, 0.3637, 0.4746], ["O", "16b", 0.0842, 0.3062, 0.0188]], "relaxed_in": "r²SCAN", "starting_structure": "a measured one from the Crystallography Open Database", "slab": {"atoms": 70, "thickness_A": 18.2, "surface_cell": {"a": 5.32, "b": 9.14, "gamma": 90.0}}}, "ground_state": {"method": "r²SCAN", "program": "dft", "energy_above_hull_meV_per_atom": 7, "magnetic_order": "none"}, "notes_on_the_results": {"notes": ["Relaxing moves O atoms by up to 1.0 Å, so the values are of a face that has rearranged, and may no longer end as it was cut.", "The face's states suggest that broken P–O bonds are left dangling, and a face that rebonds can have a far lower energy and other band edges.", "The gap is wider than any in our tests, so the band edges may be off by more than in those.", "The remaining notes are on the crystal's structure and ground state.", "The crystal lies 7 meV per atom above another structure of this formula, a measured one (COD 2003536) in space group Pnma, whose strongest bonds, judged by their lengths, form layers."]}, "run_times": {"this_property": ["The learned potential PET-OMat, first guess at the structure, which DFT may not use (14 atoms): 12 s on 4 vCPUs (AMD EPYC).", "The learned potential PET-OMat, screening and relaxations of candidate slabs, 5 runs (at most 128 atoms): from 1.8 min (1 face) to 14 min (14 faces) on 16 vCPUs, summing to 24 min.", "r²SCAN single point, 18 runs: from 14 s (56 atoms, 6 k-points, cell with vacuum) to 7.3 min (112 atoms, 42 k-points, cell with vacuum) on 16 vCPUs, summing to 26 min.", "r²SCAN single point, 9 runs: from 10 s (14 atoms, 75 k-points) to 33 s (42 atoms, 6 k-points, cell with vacuum) on 4 vCPUs (AMD EPYC), summing to 3.1 min.", "r²SCAN relaxation in a fixed cell, 8 runs (cell with vacuum): from 25 s (28 atoms, 16 k-points, 10 steps) to 72 s (112 atoms, 4 k-points, 9 steps) on 16 vCPUs, summing to 6.7 min.", "r²SCAN single point with band energies, 4 runs (cell with vacuum): from 56 s (70 atoms, 12 k-points, bands at 18 k-points) to 2.2 min (112 atoms, 6 k-points, bands at 17 k-points) on 16 vCPUs (AMD EPYC), summing to 5.5 min.", "r²SCAN single point with band energies, 2 runs (14 atoms, bands at 1 k-point): 9 s (32 k-points) and 10 s (63 k-points) on 4 vCPUs (AMD EPYC).", "HSE06 single point with band energies (14 atoms, 32 k-points, bands at 1 k-point): 17 s on 16 vCPUs (AMD EPYC).", "HSE06 single point, 4 runs (cell with vacuum): from 93 s (28 atoms, 9 k-points) to 22 min (70 atoms, 4 k-points) on 16 vCPUs (AMD EPYC), summing to 41 min.", "Together these used 28 vCPU-hours.", "These runs were for 6 cuts of its faces together."]}}